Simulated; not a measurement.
{"formula": "In2Ga3Sn", "space_group": "C2/c", "property": "relaxed structure and formation energy", "method": {"name": "r²SCAN", "program": "dft", "known_error": "On alloys and other crystals with few anions or none in our tests, it missed measured formation enthalpies by 0.05 eV per atom and volumes by 1.5% on average. Its competing phases and elements may have used any of our builds. Put on one zero, their energies agreed within 0.13 meV per atom in nine of ten, but about one magnetic run in fifty ended in another state."}, "notes": ["DFT took every step of the relaxation. No distortion of lower symmetry was looked for, except any that an order of spins or orbitals brings, so the crystal may be unstable against one.", "The values with spin–orbit coupling rest on a further run, with no atom moved. All the others leave it out.", "The hull is built from a list of measured and predicted phases of these elements, in the same method. Most of those were relaxed by a learned potential and then loosely by DFT, which in a few left the potential's cell as it was.", "The states at the Fermi level are averaged over about 0.1 eV.", "A label such as Ga1 counts that element's sites, in the structure's order.", "The formation energy is relative to tetragonal In, α-Ga and grey Sn.", "Our list of phases has no other structure of this formula, so none was compared.", "r²SCAN puts grey tin, the reference for Sn, about 0.1 eV per atom too far below white tin, the metal (against the real difference in Mehl et al., arXiv:2010.07168). So a metal's formation energy can be about 0.1 eV too high for each Sn atom, as our fit to measured intermetallics also finds, with a wide scatter. That changes its energy above the hull only where elemental Sn is a competing phase."], "caution": "Some of these results are doubtful; see the notes after them.", "structure": {"cell": {"a": 5.711, "b": 9.522, "c": 10.449, "beta": 106.41}, "sites": [["In", "8f", 0.0813, 0.113, 0.4057], ["Ga", "4e", 0, 0.8279, 0.25], ["Ga", "8f", 0.1014, 0.3651, 0.9574], ["Sn", "4e", 0, 0.4127, 0.25]], "relaxed_in": "r²SCAN", "before_relaxation": {"source": "a calculated one from the Alexandria database", "space_group": "C2/c", "cell": {"a": 5.828, "b": 9.71, "c": 10.351, "beta": 105.83}, "sites": [["In", "8f", 0.0793, 0.1145, 0.4056], ["Ga", "4e", 0, 0.8193, 0.25], ["Ga", "8f", 0.1039, 0.3669, 0.9674], ["Sn", "4e", 0, 0.4177, 0.25]]}}, "values": {"formation_energy_eV_per_atom": 0.125, "energy_above_hull_meV_per_atom": 125, "cohesive_energy_eV_per_atom": 2.64, "band_gap_eV": 0.0, "states_at_fermi_level_per_eV_per_atom": 0.4, "unenhanced_sommerfeld_coefficient_mJ_per_K2_per_mol_of_atoms": 0.95, "density_g_per_cm3": 6.79, "volume_Å3_per_atom": 22.71, "magnetic_order": "none", "formation_energy_with_spin_orbit_eV_per_atom": 0.126, "band_gap_with_spin_orbit_eV": 0.0, "states_at_fermi_level_with_spin_orbit_per_eV_per_atom": 0.4, "dimensions_of_bonding": 3, "is_polar": false, "nearest_neighbours_Å": {"Ga–Ga": 2.76, "In–Ga": 2.87, "Ga–Sn": 2.97}, "neighbours": {"In": "5 Ga at 2.87 to 3.13 Å, 3 In (1 at 3.12, 1 at 3.23 and 1 at 3.50 Å) and 1 Sn at 3.25 Å", "Ga1": "4 Ga (2 at 2.77 and 2 at 3.27 Å), 2 Sn at 2.97 Å and 2 In at 3.13 Å", "Ga2": "4 Ga at 2.76 to 3.27 Å, 4 In at 2.87 to 3.12 Å and 2 Sn at 2.97 and 3.30 Å", "Sn": "6 Ga (4 at 2.97 and 2 at 3.30 Å) and 2 In at 3.25 Å"}, "lowest_mixture_of_other_formulas": [{"formula": "Ga", "share_of_atoms": 0.5}, {"formula": "In", "share_of_atoms": 0.333}, {"formula": "Sn", "share_of_atoms": 0.167}], "energy_above_that_mixture_meV_per_atom": 125, "lower_form_from_a_second_start": {"space_group": "C2/c", "cell": {"a": 5.663, "b": 6.73, "c": 14.542, "beta": 100.86}, "sites": [["In", "8f", 0.0676, 0.0947, 0.4057], ["Ga", "4e", 0, 0.82, 0.25], ["Ga", "8f", 0.0796, 0.3624, 0.9393], ["Sn", "4e", 0, 0.4086, 0.25]]}}, "notes_on_the_results": {"notes": ["Started from a learned potential's guess instead, DFT relaxes the crystal into another form, with space group C2/c and 22.68 Å³ per atom, which is 42 meV per atom lower, and which the energy above the hull doesn't count.", "Neighbours in that form: In has 6 Ga at 2.86 to 3.13 Å, 1 Sn at 3.07 Å and 1 In at 3.25 Å. Ga1 has 3 Sn (1 at 2.77 and 2 at 2.89 Å), 2 In at 2.89 Å and 2 Ga at 2.97 Å. Ga2 has 3 Ga (1 at 2.80, 1 at 2.82 and 1 at 2.97 Å), 5 In at 2.86 to 3.13 Å and 1 Sn at 3.11 Å. Sn has 5 Ga (1 at 2.77, 2 at 2.89 and 2 at 3.11 Å) and 2 In at 3.07 Å.", "The other values and the later notes are of the crystal, and not of that form.", "No moments survive from a start with parallel spins."]}, "run_times": {"relaxation_and_ground_state": ["The learned potential PET-MAD, first guess at the structure, which DFT may not use (12 atoms): 16 s on 4 vCPUs (Intel Xeon).", "r²SCAN single point, 4 runs (12 atoms): from 12 s (120 k-points, light settings) to 22 s (48 k-points, spin-polarised) on 4 vCPUs (AMD EPYC), summing to 67 s.", "r²SCAN single point, 4 runs (12 atoms): from 9 s (120 k-points, spin-polarised, light settings) to 30 s (135 k-points, spin-polarised, light settings) on 16 vCPUs, summing to 69 s.", "r²SCAN relaxation, 4 runs (12 atoms): from 15 s (168 k-points, 5 steps) to 31 s (363 k-points, 6 steps) on 16 vCPUs, summing to 93 s.", "r²SCAN single point with band energies (12 atoms, 168 k-points, bands at 222 k-points): 20 s on 16 vCPUs (AMD EPYC).", "r²SCAN single point with density of states (12 atoms, 63 k-points, 504-point k-mesh for the density of states): 15 s on 16 vCPUs (AMD EPYC).", "r²SCAN+SOC single point with density of states (12 atoms, 63 k-points, 504-point k-mesh for the density of states): 45 s on 16 vCPUs (AMD EPYC).", "Together these used 70 vCPU-minutes."]}}